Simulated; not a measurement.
{"formula": "Ta4SiB", "space_group": "P4/mcc", "property": "relaxed structure and formation energy", "method": {"name": "r²SCAN", "program": "our DFT code", "known_error": "On alloys and other crystals with few anions or none in our tests, it missed measured formation enthalpies by 0.05 eV per atom and volumes by 1.5% on average. Its competing phases and elements may have used any of our builds. Put on one zero, their energies agreed within 0.13 meV per atom in nine of ten, but about one magnetic run in fifty ended in another state."}, "notes": ["A learned potential took the relaxation's first steps, and DFT finished it. No distortion of lower symmetry was looked for, except any that an order of spins or orbitals brings, so the crystal may be unstable against one.", "The values with spin–orbit coupling rest on a further run, with no atom moved. All the others leave it out. In our tests on six compounds, our DFT code and VASP differed by 0.01 eV per atom on average in the coupling's effect on the formation energy.", "The hull is built from a list of measured and predicted phases of these elements, in the same method. Most of those were relaxed by a learned potential and then loosely by DFT, which in a few left the potential's cell as it was.", "In our tests the cohesive energies of 22 transition metals missed by 0.4 eV per atom on average, and a compound carries its elements' errors in proportion.", "The states at the Fermi level are averaged over about 0.1 eV.", "The formation energy is relative to bcc Ta, diamond Si and α-rhombohedral B.", "Our list of phases has no other structure of this formula, so none was compared."], "structure": {"cell": {"a": 5.971, "c": 4.973}, "sites": [["Ta", "8m", 0.1802, 0.3517, 0], ["Si", "2a", 0, 0, 0.25], ["B", "2c", 0.5, 0.5, 0.25]], "relaxed_in": "r²SCAN", "before_relaxation": {"source": "a calculated one, made by putting other elements into a structure from the Materials Project or the Crystallography Open Database and relaxing it with the learned potential PET-OMat", "space_group": "P4/mcc", "cell": {"a": 5.977, "c": 5.022}, "sites": [["Ta", "8m", 0.1807, 0.353, 0], ["Si", "2a", 0, 0, 0.25], ["B", "2c", 0.5, 0.5, 0.25]]}}, "values": {"formation_energy_eV_per_atom": -0.641, "energy_above_hull_meV_per_atom": 13, "cohesive_energy_eV_per_atom": 7.75, "band_gap_eV": 0.0, "states_at_fermi_level_per_eV_per_atom": 0.34, "unenhanced_sommerfeld_coefficient_mJ_per_K2_per_mol_of_atoms": 0.8, "density_g_per_cm3": 14.29, "volume_Å3_per_atom": 14.77, "magnetic_order": "none", "formation_energy_with_spin_orbit_eV_per_atom": -0.651, "band_gap_with_spin_orbit_eV": 0.0, "states_at_fermi_level_with_spin_orbit_per_eV_per_atom": 0.36, "dimensions_of_bonding": 3, "is_polar": false, "nearest_neighbours_Å": {"Ta–B": 2.44, "Si–Si": 2.49}, "neighbours": {"Ta": "2 B at 2.44 Å, 2 Si at 2.67 Å and 11 Ta at 2.79 to 3.34 Å", "Si": "2 Si at 2.49 Å and 8 Ta at 2.67 Å", "B": "8 Ta at 2.44 Å [BTa₈ square antiprism]"}, "lowest_mixture_of_other_formulas": [{"formula": "Ta5SiB2", "space_group": "I4/mcm", "share_of_atoms": 0.667, "formation_energy_eV_per_atom": -0.739, "structure_is_by_analogy": true}, {"formula": "Ta3Si", "space_group": "P4_2/n", "share_of_atoms": 0.333, "formation_energy_eV_per_atom": -0.482, "structure_is_from": "the Materials Project"}], "energy_above_that_mixture_meV_per_atom": 13}, "notes_on_the_results": {"notes": ["The relaxed crystal is itself among the listed phases, one from OQMD.", "No lower state came from starting with parallel spins."]}, "run_times": {"relaxation_and_ground_state": ["Our DFT code, r²SCAN single point, 5 runs (12 atoms): from 10 s (180 k-points, light settings) to 25 s (180 k-points, spin-polarised, light settings) on 4 vCPUs, summing to 88 s.", "Our DFT code, r²SCAN relaxation (12 atoms, 216 k-points, 6 steps): 9 s on 16 vCPUs (AMD EPYC).", "Our DFT code, r²SCAN single point with band energies (12 atoms, 250 k-points, bands at 138 k-points): 13 s on 16 vCPUs (AMD EPYC).", "Our DFT code, r²SCAN single point with density of states (12 atoms, 108 k-points, 864-point k-mesh for the density of states): 16 s on 4 vCPUs (AMD EPYC).", "Our DFT code, r²SCAN+SOC single point with density of states (12 atoms, 108 k-points, 864-point k-mesh for the density of states): 18 s on 16 vCPUs (AMD EPYC).", "Together these used 18 vCPU-minutes."]}}